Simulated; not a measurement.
{"property": "core-level binding energies and their shifts (XPS)", "surface": "bare Cu(111)", "species": "What this step leaves on the surface.", "step": "Further dissociation, on bare Cu(111): first CoCp(CO)₂ dissociates at its bond to CO; and in this step the fragment gives CO to the face", "equation": "Co(C₅H₅)(CO)* → Co(C₅H₅)* + CO*", "notation": "A star marks what is bound to the surface. Cp is cyclopentadienyl and CO is carbonyl.", "molecules": ["CoCp(CO)₂, dicarbonyl(cyclopentadienyl)cobalt"], "structure_from": "r²SCAN+rVV10 in our DFT code relaxed it, after a search with a learned potential. In that functional the step's energy is +0.55 eV, where a negative one is downhill. That doesn't show that the step occurs, and the product may have lower forms.", "series": ["Core levels after a step on several surfaces: first CoCp(CO)₂ dissociates at its bond to CO; and in this step the fragment gives CO to the face, changing the surface", "Core levels after a step on bare Cu(111): CoCp(CO)₂ loses one CO after another, the first as it arrives from the gas, changing the number of ligands already lost"], "slab": "The slab was cut from the bulk crystal, with 4 atomic layers. The lowest 2 are held at the bulk's places. Here its cell has 64 Cu, Co, 7 C, 5 H and 2 O in all, on 0.88 nm², which makes 1.14 of the added species per nm².", "definition": "A binding energy is the energy that takes one electron out of that atom's core shell, with the other electrons relaxed and the nuclei held, as in the main line of an X-ray photoelectron spectrum (XPS). It counts from the Fermi level. For a shift from a gas, the clean face's work function is added. A shift is this line less the other, so that a positive one is a higher binding energy. Its initial-state part is the change in the depth of the shell's Kohn–Sham level without a hole, and its final-state part is the rest, which is negative where the hole is better screened. Satellites, multiplets and vibrations are left out.", "method": "Plane-wave PAW DFT in VASP 6.6.1, in r²SCAN, RPBE and PBEsol, all on that one structure, with a cutoff of 450 eV, real-space projectors, Gaussian smearing of 0.15 eV, a shifted 4×4 mesh, and the Coulomb kernel cut off across the vacuum. The PAW files are Cu, Co, C, H and O. Each energy is the difference of two self-consistent total energies, with and without the hole (ΔSCF). The hole is spherical and has no spin, and the rest of the core is frozen. The runs are spin-polarised, with a free moment. The electron goes to the Fermi level. Our own classical correction, for a charge and its mirror image with the calculated dipole, takes out the repulsion of the hole's periodic images. Where a run lost the species' moment, it was started again with a moment held at first and then freed, and the lower state is used, unless that start failed or strongly magnetised the slab. Charges are Bader's, from critic2, and count the hole's own. They're only a rough guide to a shift, since a hole makes its atom's basin swell, and the border between two atoms of one element moves easily. So a species' gain of Bader electrons overstates what the hole draws from the slab, most of all where its atom is bonded to the surface. A bond here is a distance within about 0.4 Å of the sum of two covalent radii.", "scale": "The calculation gives only differences, so each functional is made to match one measured line of each element, which no shift depends on: Co 2p3/2 at 778.06 eV from the Fermi level in CoTe₂ (as given by Shelke et al., 2025); C 1s at 290.84 eV in CH4 gas (as given by Wang and Chong, 2025); O 1s at 539.9 eV in H2O gas (as given by Ozaki et al., 2016); Cu 2p3/2 at 932.7 eV from the Fermi level in copper (as given by the X-Ray Data Booklet).", "known_errors": "Our lab check was on faces of metals, clean and with atoms or small molecules. r²SCAN missed 19 measured shifts of the substrate's own top atoms by 0.07 eV on average, or 20% of their mean size (RPBE by 0.06 eV and PBEsol by 0.06 eV), and by 0.1 at most, and had the right sign in 15 of the 15 of 0.2 eV or more. It missed 34 binding energies by 0.20 eV on average, or 0.05% (RPBE by 0.26 eV and PBEsol by 0.27 eV), and by 0.7 at most. In a change of those from one species or surface to another it missed by 0.29 eV, or 23% of the changes' mean size. That met our own marks. It had no case like this one, with such a species on this sort of substrate, so these values' errors may be larger. A transition metal's own line in a compound is less sure: r²SCAN missed 6 measured shifts of Ti, Cr, Fe and Co between gases by 0.45 eV on average, or 18% (HSE06 by 0.30 eV). The scale of Co is set in a metallic crystal, and carries over to other materials less well. On such scales r²SCAN's binding energies of gases were off from measurements by -0.1 to +0.1 eV for Sn, -1.2 to -0.3 eV for Ti, -1.1 to -0.3 eV for Cr, +0.3 to +0.4 eV for Fe and +0.2 to +0.9 eV for Co (at most 0.3%), and no other element was tested. A distance between such a line and another element's has that error too, and shifts between like compounds should be surer. On the molecules by which we chose the PAW files, r²SCAN's shifts differed on average from those of all-electron PySCF, whose whole core relaxes, by 0.04 eV for Co (5%; 2 molecules; 0.17 eV in the final-state part alone), 0.05 eV for C (1%; 10 molecules; 0.03 eV in the final-state part alone), 0.03 eV for O (2%; 8 molecules; 0.05 eV in the final-state part alone) and 0.09 eV for Cu (16%; 3 molecules; 0.10 eV in the final-state part alone). In tests on Al, Cu or Ru, a line moved by 0.02 eV on average and 0.07 at most with the holes twice as far apart, at the same coverage (6 holes, in PBEsol); by 0.01 eV on average and 0.02 at most with a finer k-mesh (6 holes, in PBEsol); by 0.04 eV on average and 0.14 at most with a cutoff of 600 eV and exact projectors (6 holes, in r²SCAN). At the top of a tall species the holes' distance moved one by 0.11 eV. No thicker slab of a metal was tested. No shift of a surface species from a free molecule was checked against measurements, and such a one also has the error of the face's vacuum level. The lines are for this coverage, and include the field of the species in the other cells. In three PBEsol tests outside metals, a quarter of the coverage moved a line by 0.14 to 0.37 eV, or 14 to 27% of the species' change to the vacuum level. A line also depends on its structure: bonds 0.02 Å shorter moved one molecule's Hf 4f by 0.22 eV.", "substrate": {"about": "Its own lines are of a hole in a supercell of 64 atoms of the bulk crystal, at the slab's calculated lattice. The scales' crystals have lattices of their own, so even a pure metal's line can differ a little from the one that sets its scale.", "binding_energy_eV": {"Cu 2p3/2": {"r²SCAN": 932.8, "RPBE": 932.81, "PBEsol": 932.81}}, "clean_face's_work_function_eV": {"r²SCAN": 4.85, "RPBE": 4.61, "PBEsol": 4.92}, "work_function_with_the_species_in_r²SCAN_eV": 4.73}, "lines": [{"line": "Co 2p3/2", "atom": "Co1", "which_is": "Co in C5H5Co, bonded to 5 C, and to 3 Cu of the surface", "atoms_like_it_with_itself": 1, "bond_lengths_ang": {"C": [2.1, 2.1, 2.11, 2.11, 2.11], "surface Cu": [2.35, 2.35, 2.36]}, "height_over_the_clean_face's_outermost_heavy_atom_ang": 1.8, "doubt": "The atom has a moment, so its measured line is split by the hole's spin, and this is only about the mean of those parts.", "binding_energy_eV": {"r²SCAN": 777.97, "RPBE": 777.75, "PBEsol": 777.78}, "shifts": [{"from": "free CoCp(CO)2's Co bonded to 7 C", "eV": {"r²SCAN": -3.65, "RPBE": -3.97, "PBEsol": -3.73}, "initial-state_part_in_r²SCAN_eV": -0.42, "final-state_part_in_r²SCAN_eV": -3.23}], "in_r²SCAN": {"bader_charge_without_and_with_the_hole_e": [0.42, 0.24], "species'_gain_of_bader_electrons_with_the_hole": 1.08, "moment_without_and_with_the_hole_muB": [1.4, 0.0], "correction_for_the_hole's_images_already_included_eV": 0.0}}, {"line": "C 1s", "atom": "C2", "which_is": "C in CO, bonded to O, and to 3 Cu of the surface", "atoms_like_it_with_itself": 2, "bond_lengths_ang": {"O": [1.17], "surface Cu": [2.02, 2.02, 2.03]}, "height_over_the_clean_face's_outermost_heavy_atom_ang": 1.5, "binding_energy_eV": {"r²SCAN": 285.62, "RPBE": 285.53, "PBEsol": 285.77}, "shifts": [{"from": "free CoCp(CO)2's C bonded to O and Co", "eV": {"r²SCAN": -2.36, "RPBE": -2.4, "PBEsol": -2.17}, "initial-state_part_in_r²SCAN_eV": 1.06, "final-state_part_in_r²SCAN_eV": -3.42}], "in_r²SCAN": {"bader_charge_without_and_with_the_hole_e": [0.7, 0.0], "species'_gain_of_bader_electrons_with_the_hole": 1.18, "correction_for_the_hole's_images_already_included_eV": 0.0}}, {"line": "O 1s", "atom": "O3", "which_is": "O in CO, bonded to C", "atoms_like_it_with_itself": 2, "bond_lengths_ang": {"C": [1.17]}, "height_over_the_clean_face's_outermost_heavy_atom_ang": 2.6, "binding_energy_eV": {"r²SCAN": 531.35, "RPBE": 531.34, "PBEsol": 531.45}, "shifts": [{"from": "free CoCp(CO)2's O bonded to C", "eV": {"r²SCAN": -2.82, "RPBE": -2.92, "PBEsol": -2.72}, "initial-state_part_in_r²SCAN_eV": 0.6, "final-state_part_in_r²SCAN_eV": -3.42}], "in_r²SCAN": {"bader_charge_without_and_with_the_hole_e": [-1.09, -0.73], "species'_gain_of_bader_electrons_with_the_hole": 1.02, "correction_for_the_hole's_images_already_included_eV": 0.0}}, {"line": "C 1s", "atom": "C4", "which_is": "C in C5H5Co, bonded to H, 2 C and Co", "atoms_like_it_with_itself": 5, "bond_lengths_ang": {"H": [1.08], "C": [1.42, 1.43], "Co": [2.11]}, "height_over_the_clean_face's_outermost_heavy_atom_ang": 3.5, "binding_energy_eV": {"r²SCAN": 283.74, "RPBE": 283.88, "PBEsol": 283.97}, "shifts": [{"from": "free CoCp(CO)2's C bonded to H, 2 C and Co", "eV": {"r²SCAN": -2.32, "RPBE": -2.32, "PBEsol": -2.12}, "initial-state_part_in_r²SCAN_eV": -0.01, "final-state_part_in_r²SCAN_eV": -2.31}], "in_r²SCAN": {"bader_charge_without_and_with_the_hole_e": [-0.12, -1.26], "species'_gain_of_bader_electrons_with_the_hole": 0.8, "range_of_the_like_atoms'_initial-state_shifts_from_this_one_eV": [0.0, 0.07], "correction_for_the_hole's_images_already_included_eV": -0.04}}, {"line": "Cu 2p3/2", "atom": "Cu5", "which_is": "surface Cu bonded to 9 Cu, and to C of the species", "atoms_like_it_with_itself": 6, "bond_lengths_ang": {"Cu": "2.48 to 2.56", "species C": [2.01]}, "height_over_the_clean_face's_outermost_heavy_atom_ang": 0.1, "binding_energy_eV": {"r²SCAN": 933.03, "RPBE": 933.02, "PBEsol": 933.02}, "shifts": [{"from": "the substrate's own line", "eV": {"r²SCAN": 0.23, "RPBE": 0.21, "PBEsol": 0.21}, "initial-state_part_in_r²SCAN_eV": 0.29, "final-state_part_in_r²SCAN_eV": -0.06}], "in_r²SCAN": {"bader_charge_without_and_with_the_hole_e": [0.11, 0.57], "range_of_the_like_atoms'_initial-state_shifts_from_this_one_eV": [-0.1, 0.0], "correction_for_the_hole's_images_already_included_eV": 0.0}}, {"line": "Cu 2p3/2", "atom": "Cu6", "which_is": "surface Cu bonded to 9 Cu, and to Co of the species", "atoms_like_it_with_itself": 3, "bond_lengths_ang": {"Cu": "2.46 to 2.60", "species Co": [2.35]}, "height_over_the_clean_face's_outermost_heavy_atom_ang": 0.0, "binding_energy_eV": {"r²SCAN": 932.66, "RPBE": 932.64, "PBEsol": 932.62}, "shifts": [{"from": "the substrate's own line", "eV": {"r²SCAN": -0.14, "RPBE": -0.17, "PBEsol": -0.19}, "initial-state_part_in_r²SCAN_eV": -0.06, "final-state_part_in_r²SCAN_eV": -0.08}], "in_r²SCAN": {"bader_charge_without_and_with_the_hole_e": [-0.07, 0.42], "correction_for_the_hole's_images_already_included_eV": 0.0}}], "agreement_of_the_functionals": {"shifts_whose_sign_they_agree_on": 6, "shifts_whose_sign_they_disagree_on": 0, "their_mean_span": "0.17 eV, or 9% of the shifts' mean size"}, "clean_face's_top_atoms'_binding_energies_in_r²SCAN_eV": ["Cu bonded to 9 Cu, 0.0 Å deep: 932.48", "Cu bonded to 12 Cu, 2.0 Å deep: 932.77"], "structure": {"about": "In Å, with z along the outward normal. The atoms with lines are numbered, and the rest of the species and the slab's nearest atoms follow.", "cell_ang": [[10.07, 0.0, 0.0], [-5.035, 8.721, 0.0], [0.0, 0.0, 20.0]], "atoms": ["Co1 0.00 0.00 0.00", "C2 0.01 4.34 -0.32", "O3 0.01 4.34 0.85", "C4 0.76 0.98 1.71", "Cu5 -6.29 0.71 -1.73", "Cu6 -1.30 0.73 -1.82", "C 1.13 -0.39 1.73", "C -0.67 1.05 1.71", "C -1.17 -0.28 1.73", "C -0.06 -1.18 1.74", "H 2.14 -0.77 1.71", "H 1.44 1.82 1.69", "H -1.26 1.95 1.68", "H -2.21 -0.56 1.71", "H -0.11 -2.25 1.76", "C -5.04 -0.03 -0.34", "O -5.03 -0.05 0.83", "Cu -1.26 5.06 -1.72", "Cu 1.27 5.06 -1.72", "Cu -5.03 -1.47 -1.75", "Cu -3.77 0.71 -1.73", "Cu 0.01 2.84 -1.69", "Cu 1.30 0.72 -1.82", "Cu 0.01 -1.52 -1.81", "Cu -2.53 1.42 -3.83", "Cu -2.54 2.89 -1.81", "Cu 0.01 1.45 -3.83", "Cu -2.47 -1.48 -1.77", "Cu -7.52 2.88 -1.81", "Cu -1.25 -0.75 -3.85", "Cu -5.03 2.91 -1.81", "Cu -7.52 1.42 -3.83", "Cu -5.03 1.42 -3.83", "Cu -7.58 -1.48 -1.77", "Cu -6.29 -0.75 -3.83", "Cu -3.76 -0.75 -3.83", "Cu -1.24 3.61 -3.83", "Cu -6.29 3.61 -3.84", "Cu 1.26 -0.75 -3.85"]}, "run_times": ["the ground state of a slab in VASP, in PBEsol and then RPBE and then r²SCAN (79 atoms): 5,310 s on 16 vCPUs (Intel Xeon).", "the ground state of a slab in VASP, in r²SCAN and then RPBE and then PBEsol (79 atoms): 3,378 s on 16 vCPUs (AMD EPYC).", "a core hole of a slab in VASP, in PBEsol and then RPBE and then r²SCAN, 6 runs (79 atoms): 4,229 to 6,293 s each on 16 vCPUs (AMD EPYC, Intel Xeon).", "a core hole of a slab in VASP, in r²SCAN and then RPBE and then PBEsol, 6 runs (79 atoms): 4,123 to 9,398 s each on 16 vCPUs (AMD EPYC, Intel Xeon)."]}